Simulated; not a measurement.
{"formula": "IrAsO4", "space_group": "I4_1md", "property": "Mössbauer parameters", "of": {"nucleus": "193Ir"}, "method": {"name": "r²SCAN", "program": "dft", "known_error": "These runs use's own PAW data, which differ from the ground state's."}, "notes": ["Spin–orbit coupling is left out, which can move the gradients at and beside Ir. In our tests it moved some heavy elements' by next to nothing, and Bi's in Bi₂Se₃ by over half."], "structure": {"cell": {"a": 6.388, "c": 6.035}, "sites": [["Ir", "4a", 0, 0, 0], ["As", "4a", 0, 0, 0.4902], ["O", "8b", 0, 0.1872, 0.2608], ["O", "8b", 0, 0.1906, 0.7271]], "relaxed_in": "r²SCAN", "starting_structure": "a calculated one from the Alexandria database"}, "values": {"sites": {"Ir": {"isomer_shift_mm_per_s": -1.79, "quadrupole_splitting_mm_per_s": -1.99, "Vzz_1e21_V_per_m2": -12.4, "asymmetry": 0.51, "Vzz_axis": "at right angles to c (towards a neighbouring O)"}}}, "ground_state": {"method": "r²SCAN", "program": "dft", "energy_above_hull_meV_per_atom": 100, "magnetic_order": "none"}, "notes_on_the_results": {"notes": ["The parameters are for atoms at rest. Velocities are for the γ ray of 73 keV. The splitting has the sign of eQVzz, for the ground level's tabulated quadrupole moment Q of +751 mb (Stone, IAEA, INDC(NDS)-0833, 2021).", "By Löwdin's projections in the DFT code, Ir's d orbitals hold 7.22 electrons, and dxy + dx²−y² − (dxz + dyz)/2 − dz² is −0.07, with z along the axis of Vzz. These counts move charge from anions to cations, so they compare only between sites with like neighbours, and to about 0.03 electron. A positive imbalance makes Vzz more positive, but uneven p orbitals, which aren't counted, often outweigh it.", "The isomer shift is against Ir metal, from the density at the nucleus by a straight line that is fitted to the measured shifts of 7 sites. So few sites make the known error itself unsure, and five of them are complex ions, which we calculated in salts of our own choice."]}, "run_times": {"this_property": ["r²SCAN single point with electric field gradients (12 atoms, 1,536 k-points): 71 s on 4 vCPUs (Intel Xeon).", "r²SCAN single point with electric field gradients on a coarser k-mesh as a check (12 atoms, 9×9×9 k-mesh): 21 s on 4 vCPUs (Intel Xeon).", "r²SCAN single point (12 atoms, 9×9×9 k-mesh): 26 s on 4 vCPUs (AMD EPYC).", "Together these used 7.9 vCPU-minutes."]}}